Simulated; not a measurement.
{"what": "The passage of one Cr atom through monolayer h-BN with a single B vacancy.", "series": ["Metals through monolayer h-BN with a single B vacancy (the metal changes)", "Cr through monolayer h-BN with a single B vacancy, under biaxial tension (the strain changes)", "Cr through openings in monolayer h-BN (the opening changes)"], "method": "Plane-wave PAW DFT in our DFT code, with a smooth cutoff about 510 eV, Gaussian smearing of 0.01 eV, a dipole correction and a search for lower electronic states at each minimum and top. Structures, and every value that names no other method, are from r²SCAN+rVV10 on Γ alone, at its own lattice constant. The values of HSE06+rVV10, rev-vdW-DF2, RPBE are single points at those structures, and not their own minima or saddles. HSE06's rVV10 has our DFT code's own fitted damping. RPBE has no dispersion. The periodic cell is neutral, with one guest, and the sheet free-standing, with no substrate, metal film or field. Energies are static, with no zero-point or thermal terms, and with collinear spin and no spin–orbit coupling.", "search": "The learned potential PET-MAD-S 1.6 proposed the structures: it dropped the atom on up to ten spots of each face (or of one, where they're alike) and put it at 16 random places in the sheet, all within 2.3 Å of the defect's middle, and relaxed 7 ways through, of which 1 had its minima relaxed in DFT. The minima and tops given here were then relaxed in r²SCAN+rVV10, with every atom free and the cell fixed, the tops by a climbing elastic band. The atom was also dropped into the widest channel in r²SCAN+rVV10 itself. The path is the lowest over all those hops, which may be joined through copies by symmetry. Hops that looked far lower than the highest weren't climbed. No path was tried on which the atom stays behind in place of one of the sheet's, so a lower route may exist.", "lab_check": "The barriers are unchecked, as we found no measured one for a metal's passage through a known opening. Against related measurements, mostly on supported sheets or bulk crystals, r²SCAN+rVV10 missed two of our marks. Taking a top under the free atom's energy plus 0.3 eV as passable, it gave 4 of 5 reported outcomes (3 of them inferred with DFT's help), but not the only one that was blocked, Au at bilayer silica. For K on graphene it gave a binding 46% (0.46 eV) stronger, and a height just over 7% lower, than those on graphite, against marks of 25% and 7%. It met our marks on 6 bond lengths in graphene's holes (1.2% off on average; 4 are EXAFS fits of N-doped carbon powders) and on adatoms' sites and magnetism (5 of 6 right, but not Co's site).", "known_errors": "The search can miss a lower path or minimum. A second one, with other random starts and twice the effort, moved 5 of 58 random cases' barriers by over 0.1 eV: one down by 0.4 eV (53%), and four up by 8 to 14%. Another learned potential led DFT to a barrier over 0.1 eV lower in 2 of 27 (by 4 to 5%), and to such a deeper minimum in 1 of 28 (by 7% of its binding). Cells about twice as large moved 10 barriers by 0.05 eV on average (1.5% of their mean, but 45% of the smallest), and their binding energies by up to 7%, though the cases that depend most on the k-mesh weren't among them. In 4 cases VASP, on the same structures, differed by up to 0.02 eV in the barrier (at most 8%) and up to 0.13 eV in the binding energy (29% of that one).", "definitions": "A minimum counts if the guest has pulled none of the sheet's atoms from its place and lies within 3.1 Å of the defect's axis, or else only where no other was found. A landing is the lowest such one that an atom dropped from that side relaxed into, which can lie within the sheet, or at which the proposed paths stopped at over 0.5 Å from the middle on that side, if the way from there has the same top. A barrier is the path's top over that landing, so it leaves out the energy to get away again afterwards. The binding energy is the free atom's and the empty sheet's, less that of the deepest minimum that counts, which needn't lie on the path. A height is over the sheet's middle plane, as that lies about the atom. The solid metal is antiferromagnetic bcc Cr.", "empty_sheet": {"cell": "N36B35", "unstrained_lattice_constant_A": 2.499, "faces_are_alike": true, "widest_straight_channel_radius_to_the_nuclei_A": 1.56, "buckling_A": 0.51, "cell_moment_muB": {"r²SCAN+rVV10": 1.0, "HSE06+rVV10": 1.0, "rev-vdW-DF2": 1.0, "RPBE": 1.0}, "highest_filled_and_lowest_empty_level_from_the_upper_vacuum_eV": {"r²SCAN+rVV10": [-6.07, -4.8], "HSE06+rVV10": [-6.62, -4.47]}, "about": "This is the lowest form that was found from starts near the plain cut. One whose atoms have hopped to other sites could be lower.", "largest_move_as_the_opening_relaxed_A": 0.3}, "free_atom_moment_muB": {"r²SCAN+rVV10": 6.0, "HSE06+rVV10": 6.0, "rev-vdW-DF2": 6.0, "RPBE": 6.0}, "outcome": "In r²SCAN+rVV10 the opening holds the atom 8.9 eV more tightly than the perfect sheet does, so getting away costs more than passing.", "energies": {"barrier_from_above_eV": {"r²SCAN+rVV10": 1.65, "HSE06+rVV10": 1.57, "rev-vdW-DF2": 1.43, "RPBE": 1.45}, "binding_energy_eV": {"r²SCAN+rVV10": 9.15, "HSE06+rVV10": 9.04, "rev-vdW-DF2": 9.37, "RPBE": 8.67}, "top_over_the_free_atom_eV": {"r²SCAN+rVV10": -7.5, "HSE06+rVV10": -7.47, "rev-vdW-DF2": -7.94, "RPBE": -7.22}, "deepest_minimum_over_the_solid_metal_eV": {"r²SCAN+rVV10": -5.4}, "top_over_the_solid_metal_eV": {"r²SCAN+rVV10": -3.75}, "deepest_minimum_over_an_adatom_on_the_perfect_sheet_eV": {"r²SCAN+rVV10": -8.89, "HSE06+rVV10": -8.85, "rev-vdW-DF2": -9.13, "RPBE": -8.8}, "top_over_an_adatom_on_the_perfect_sheet_eV": {"r²SCAN+rVV10": -7.24, "HSE06+rVV10": -7.28, "rev-vdW-DF2": -7.69, "RPBE": -7.35}}, "agreement": {"barrier_from_above": "The 4 functionals span 0.22 eV (13% of r²SCAN+rVV10's value), and agree on the sign.", "binding_energy": "The 4 functionals span 0.70 eV (8% of r²SCAN+rVV10's value), and agree on the sign.", "top_over_the_free_atom": "The 4 functionals span 0.72 eV (10% of r²SCAN+rVV10's value), and agree on the sign."}, "rates": {"about": "log₁₀ of the passages a second of an atom at the upper landing, by Arrhenius's law with an assumed, and not calculated, attempt frequency of 10¹³ per second. It leaves out getting away on the far side, and the atom's leaving by easier ways.", "at_100_C": {"r²SCAN+rVV10": -9.3, "HSE06+rVV10": -8.2, "rev-vdW-DF2": -6.3, "RPBE": -6.6, "spread_in_decades": 3.0}, "at_400_C": {"r²SCAN+rVV10": 0.6, "HSE06+rVV10": 1.2, "rev-vdW-DF2": 2.3, "RPBE": 2.1, "spread_in_decades": 1.6}}, "landing_from_above": {"height_A": 1.11, "nearest_neighbours_A": {"N": [1.82, 1.82, 1.82]}, "guest_hirshfeld_moment_muB": 2.8, "guest_bader_charge_e": 1.46, "largest_move_of_a_sheet_atom_A": 0.91, "cell_moment_muB": {"r²SCAN+rVV10": 3.0, "HSE06+rVV10": 3.0, "rev-vdW-DF2": 3.0, "RPBE": 3.0}, "highest_filled_and_lowest_empty_level_from_the_upper_vacuum_eV": {"r²SCAN+rVV10": [-5.04, -2.24], "HSE06+rVV10": [-5.9, -1.81]}}, "top_of_the_path": {"height_A": -0.32, "nearest_neighbours_A": {"N": [1.77, 1.77, 1.77]}, "guest_hirshfeld_moment_muB": 2.75, "guest_bader_charge_e": 1.48, "largest_move_of_a_sheet_atom_A": 1.18, "cell_moment_muB": {"r²SCAN+rVV10": 3.0, "HSE06+rVV10": 3.0, "rev-vdW-DF2": 3.0, "RPBE": 3.0}, "highest_filled_and_lowest_empty_level_from_the_upper_vacuum_eV": {"r²SCAN+rVV10": [-4.69, -2.65], "HSE06+rVV10": [-5.86, -2.06]}, "energy_of_bending_the_sheet_alone_eV": 0.86}, "path": {"about": "From above to below, in r²SCAN+rVV10. Energies count from the landing from above, and the images' include the smearing's entropy.", "steps": [{"minimum_eV": 0.0, "height_A": 1.11, "nearest_neighbours_A": {"N": [1.82, 1.82, 1.82]}}, {"hop": "climbed", "top_eV": 1.65, "images_height_A": [1.11, 1.01, 0.74, -0.32, -1.11], "images_eV": [0.0, 0.24, 0.65, 1.65, 0.0], "images_cell_moment_muB": [3.0, 3.0, 3.0, 3.0, 3.0]}, {"minimum_eV": 0.0, "height_A": -1.11, "nearest_neighbours_A": {"N": [1.82, 1.82, 1.82]}}], "crosses_this_far_from_the_axis_A": 0.0}, "structures": {"about": "Cartesian positions in Å, from r²SCAN+rVV10, of the guest and of 24 of the sheet's atoms about its way.", "cell": [[14.996, 0.0, 0.0], [-7.498, 12.987, 0.0], [0.0, 0.0, 14.0]], "empty": ["N 1.34 -0.78 0.00", "B -1.26 2.16 0.10", "N 0.02 1.59 0.26", "N -1.25 3.62 0.09", "B 1.22 -2.18 0.00", "N 2.50 -2.89 0.01", "B 2.50 0.03 0.00", "N 3.75 -0.72 -0.01", "B 1.28 2.18 0.10", "N 2.52 1.46 0.01", "B 0.00 4.34 0.08", "N 1.26 3.63 0.08", "B 3.74 -2.16 0.00", "B 3.76 2.18 0.00", "N -3.76 -0.73 -0.09", "B -3.75 -2.17 -0.08", "N -2.51 -2.91 -0.08", "B -2.50 0.01 -0.10", "N -1.37 -0.81 -0.26", "B -3.75 2.16 0.00", "N -2.50 1.44 0.00", "B 0.00 -4.35 0.00", "B -1.25 -2.20 -0.10", "N -0.01 -2.91 -0.02"], "landing_from_above": ["Cr -0.01 0.00 1.51", "N 1.40 -0.81 0.67", "B -1.26 2.21 0.34", "N 0.00 1.61 0.67", "N -1.26 3.63 0.07", "B 1.28 -2.20 0.35", "N 2.51 -2.90 0.08", "B 2.54 -0.01 0.36", "N 3.77 -0.72 0.08", "B 1.26 2.21 0.36", "N 2.51 1.45 0.32", "B 0.00 4.34 0.01", "N 1.26 3.63 0.08", "B 3.76 -2.17 0.01", "B 3.75 2.16 0.09", "N -3.77 -0.72 0.04", "B -3.76 -2.17 -0.03", "N -2.51 -2.90 0.04", "B -2.55 -0.01 0.32", "N -1.40 -0.81 0.65", "B -3.75 2.16 0.06", "N -2.51 1.45 0.29", "B 0.00 -4.33 0.07", "B -1.28 -2.20 0.33", "N 0.00 -2.89 0.29"], "top_of_the_path": ["Cr 0.00 0.00 -0.85", "N 1.54 -0.89 -0.91", "B -1.28 2.27 -0.49", "N 0.00 1.77 -0.91", "N -1.27 3.66 -0.10", "B 1.33 -2.24 -0.49", "N 2.53 -2.93 -0.10", "B 2.61 -0.03 -0.49", "N 3.80 -0.73 -0.10", "B 1.28 2.27 -0.49", "N 2.51 1.45 -0.41", "B 0.00 4.36 0.00", "N 1.27 3.66 -0.10", "B 3.77 -2.18 0.00", "B 3.74 2.16 -0.11", "N -3.80 -0.73 -0.10", "B -3.77 -2.18 0.00", "N -2.53 -2.93 -0.10", "B -2.61 -0.03 -0.49", "N -1.54 -0.89 -0.91", "B -3.74 2.16 -0.11", "N -2.51 1.45 -0.41", "B 0.00 -4.32 -0.11", "B -1.33 -2.24 -0.49", "N 0.00 -2.89 -0.41"]}, "run_times": ["relaxation with r²SCAN+rVV10 in our DFT code (2 atoms): 4 s on 8 vCPUs (AMD EPYC).", "starting structures, relaxed by the learned potential PET-MAD-S 1.6 (71 atoms): 75 s on 4 vCPUs (AMD EPYC).", "r²SCAN+rVV10 relaxations in our DFT code, with searches for lower electronic states, 17 runs (71 to 72 atoms): 71 to 225 s each on 16 vCPUs (AMD EPYC).", "a search for resting places and paths, by the learned potential PET-MAD-S 1.6 (72 atoms): 517 s on 8 vCPUs (AMD EPYC).", "r²SCAN+rVV10 climbing elastic band in our DFT code, with a search for lower electronic states at its top, 2 runs (72 atoms): 398 to 635 s each on 16 vCPUs (AMD EPYC, Intel Xeon).", "single points in our DFT code, with searches for lower electronic states, by r²SCAN+rVV10, rev-vdW-DF2, RPBE, 4 runs (1 to 72 atoms): 37 to 162 s each on 16 vCPUs (AMD EPYC).", "HSE06+rVV10 single point in our DFT code, started from r²SCAN+rVV10's, with searches for lower electronic states, 3 runs (71 to 72 atoms): 21 to 27 s each on one H200.", "single points in our DFT code, with searches for lower electronic states, by r²SCAN+rVV10 (71 atoms): 75 s on 16 vCPUs (AMD EPYC).", "HSE06+rVV10 single point in our DFT code, started from r²SCAN+rVV10's, with searches for lower electronic states (1 atoms): 13 s on one H100.", "r²SCAN+rVV10 relaxation of the solid metal in our DFT code (2 atoms): 12 s on 8 vCPUs (AMD EPYC)."]}